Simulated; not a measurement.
{"formula": "SrIn2O4", "space_group": "Pnma", "property": "relaxed structure and ground state", "method": {"name": "vdW-DF3-opt2", "program": "VASP 6.6.1", "in_general": "The crystal is relaxed with density functional theory in VASP, a plane-wave PAW code, using vdW-DF3-opt2, a nonlocal van der Waals functional, with spin. DFT starts from a learned potential's guess (PET-MAD or PET-OMat) where that lies near the starting structure, and from the starting structure too where the guess goes far. A few collinear magnetic orders are tried wherever a moment survives, and the relaxation keeps the starting symmetry unless such an order lowers it. All this is at 0 K, for perfectly ordered crystals, without zero-point energy, spin–orbit coupling or a Hubbard U. VASP gives the energies, forces and stresses, and our own optimiser moves the atoms and the cell, with the stress corrected for the finite cutoff."}, "values": {"volume_Å3_per_atom": 13.38, "density_g_per_cm3": 6.76, "formation_energy_eV_per_atom": -2.169, "band_gap_eV": 1.93, "least_direct_gap_eV": 1.96, "magnetic_order": "none"}, "structure": {"cell": {"a": 9.854, "b": 3.292, "c": 11.551}, "sites": [["Sr", "4c", 0.2442, 0.25, 0.1528], ["In", "4c", 0.0704, 0.25, 0.389], ["In", "4c", 0.081, 0.25, 0.8937], ["O", "4c", 0.0815, 0.25, 0.575], ["O", "4c", 0.2931, 0.25, 0.8313], ["O", "4c", 0.3779, 0.25, 0.5215], ["O", "4c", 0.4774, 0.25, 0.2825]], "relaxed_in": "vdW-DF3-opt2", "starting_structure": "a measured one from the Crystallography Open Database", "before_relaxation": {"space_group": "Pnma", "cell": {"a": 9.809, "b": 3.265, "c": 11.449}, "sites": [["Sr", "4c", 0.2447, 0.25, 0.1528], ["In", "4c", 0.0708, 0.25, 0.3889], ["In", "4c", 0.0804, 0.25, 0.8936], ["O", "4c", 0.083, 0.25, 0.571], ["O", "4c", 0.296, 0.25, 0.827], ["O", "4c", 0.379, 0.25, 0.519], ["O", "4c", 0.477, 0.25, 0.278]]}}, "measured": ["Measured at an unlisted temperature: a = 9.809 Å, b = 3.265 Å and c = 11.449 Å (Zeitschrift für anorganische und allgemeine Chemie, 1973; COD 2002261). The relaxed volume is 2.2% larger. In the measured cell, the relaxed fractional coordinates put every atom within 0.06 Å of its measured place."], "notes_on_the_results": {"notes": ["Relaxed SrIn₂O₄: space group Pnma, 28 atoms in the primitive cell, 13.38 Å³ per atom, 6.76 g/cm³", "Neighbours: Sr has 8 O at 2.54 to 2.74 Å. In1 and In2 have 6 O at 2.15 to 2.26 Å [InO₆ octahedron, angles 81 to 106°]. O1, O2 and O3 have 3 In at 2.15 to 2.26 Å and 2 Sr at 2.54 to 2.66 Å. O4 has 3 In (2 at 2.17 and 1 at 2.18 Å) and 2 Sr at 2.73 and 2.74 Å. The shortest Sr–In distance is 3.22 Å, Sr–Sr 3.29 Å and In–In 3.29 Å.", "Formation energy: −2.169 eV per atom, from fcc Sr (space group Fm-3m), tetragonal In (space group I4/mmm) and O₂ molecules.", "Magnetism: no moments survive from a start with parallel spins.", "Band gap (vdW-DF3-opt2): 1.93 eV, indirect, from a point near k = (0.44, 0.15, 0.44) to Γ. The least direct gap is 1.96 eV, at Γ. Here k is in the reciprocal axes of the conventional cell."]}, "run_times": {"this_calculation": ["VASP, vdW-DF3-opt2 single point, 2 runs (28 atoms): 3.6 min (12 k-points, spin-polarised, light settings) and 8.4 min (81 k-points) on 32 vCPUs.", "The learned potential PET-OMat, finite-difference Hessian to precondition DFT's relaxation (28 atoms): 12 s on 4 vCPUs (AMD EPYC).", "VASP, vdW-DF3-opt2 relaxation (28 atoms, 12 k-points, 5 steps): 8.4 min on 32 vCPUs (Intel Xeon).", "VASP, vdW-DF3-opt2 single point with band energies (28 atoms, 24 k-points, bands at 99 k-points): 17 min on 32 vCPUs (AMD EPYC).", "Together these used 20 vCPU-hours."]}}